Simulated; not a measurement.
{"formula": "K4Ce3AgS8", "space_group": "R-3m", "property": "orbital make-up of the electronic states", "method": {"name": "r²SCAN+rVV10, with Löwdin's projections of the states", "program": "our DFT code", "known_error": "In our tests on 61 crystals, our DFT code and VASP agreed within 0.05 eV on a centre and 1 point on a share nine times in ten, but another choice of orbitals often changes a share by 10 to 60% of itself, and typically moves a centre by 0.1 eV, or by 0.3 for an early metal's d and 0.7 for a metal's p."}, "notes": ["Our DFT code projects the states on free atoms' orbitals, made orthogonal by Löwdin's method, and our own script averages over energy, so counts and shares are approximate.", "A shell's centre is the mean energy of the middle 80% of its filled states, over all its element's atoms, and its marks are the means around their 10% and 90% points. Its count includes its share of the bonds, so a formally empty shell has one too.", "Energies are from the Fermi level, and states are counted down to −12 eV, or −17 for K 3p, Ce 5d and S 3p. A shell may have gaps between its marks, so its centre is a mean and needn't be a level. Weight in a distant band can pull a mark far out, and the centre too.", "Densities of states are of both spins, and are converged to about 5%, except beside narrow peaks and in dips. Those at the Fermi level are averaged over about 0.1 eV, so beside a steep edge they take in its tail.", "The empty d shell of K isn't projected on, though those of Ca, Sr and Ba are. So the other atoms' figures take in part of that weight, and can read up to about a fifth higher than they would beside one of those three.", "Most metals' empty p shells aren't projected on, so their neighbours' counts and shares take in part of that weight.", "The d shell of Ce is wide enough to take in part of the neighbours' states, so its weight in the filled states and at the Fermi level can be too high.", "These states are calculated without spin–orbit coupling, which would split Ce 4f.", "The remaining notes are on the crystal's structure and ground state.", "r²SCAN leaves the 4f electron of trivalent Ce at the Fermi level, which can make an insulator a metal. A partly filled 4f shell has several states in r²SCAN, and a calculation can end in one that is up to 0.1 eV per atom above the lowest.", "r²SCAN+rVV10 can give a metal moments that are too large, or that the real one lacks, and can choose the wrong order."], "caution": "The crystal's structure or ground state is in some doubt; see the notes after the results.", "values": {"filled_shells": {"K 3p": {"electrons_per_atom": 6.0, "centre_eV": -13.74, "lower_mark_eV": -14.0, "upper_mark_eV": -13.2}, "Ag 4d": {"electrons_per_atom": 9.9, "centre_eV": -2.86, "lower_mark_eV": -3.5, "upper_mark_eV": -1.1}, "Ce 5d": {"electrons_per_atom": 2.0, "centre_eV": null, "lower_mark_eV": null, "upper_mark_eV": -2.1}, "Ce 4f": {"electrons_per_atom": 1.0, "centre_eV": -1.13, "lower_mark_eV": -2.5, "upper_mark_eV": 0.0}, "S 3p": {"electrons_per_atom": 4.8, "centre_eV": -2.4, "lower_mark_eV": -3.5, "upper_mark_eV": -1.3}}, "states_at_the_fermi_level_per_eV_per_atom": 0.91, "mean_states_per_eV_per_atom_in_ranges_from_the_fermi_level": {"−1.5 to 0 eV": 0.34, "−0.3 to 0 eV": 0.21, "0 to 0.3 eV": null, "0 to 1.5 eV": 1.71}, "shares_at_the_fermi_level_percent": {"Ce 4f": 99}, "states_at_the_fermi_level_per_eV_per_atom_of_its_element": {"Ag 4d": 0.01, "Ce 5d": 0.009, "Ce 4f": 4.82, "S 3p": 0.006}}, "structure": {"cell": {"a": 8.187, "c": 21.75}, "sites": [["K", "3a", 0, 0, 0], ["K", "9e", 0.5, 0, 0], ["Ag", "3b", 0, 0, 0.5], ["Ce", "9d", 0.5, 0, 0.5], ["S", "6c", 0, 0, 0.2368], ["S", "18h", 0.1608, 0.8392, 0.0983]], "relaxed_in": "r²SCAN+rVV10", "starting_structure": "a calculated one from the Alexandria database"}, "ground_state": {"method": "r²SCAN+rVV10", "program": "our DFT code", "energy_above_hull_meV_per_atom": 43, "magnetic_order": "ferromagnetic", "kind_of_order_is_decided_in_this_method": false}, "notes_on_the_results": {"notes": ["Part of Ce 5d lies far down, among the s bands, which pull its lower mark down to −12.0 eV, and can pull its centre too, which comes out at −3.98 eV, so neither is given as a value.", "No value is given for the mean density of states from 0 to 0.3 eV, since the k-mesh may be too coarse for it.", "Within 1.5 eV of the Fermi level the density of states, per eV and atom and averaged over about 0.1 eV, is highest (4.59) at +0.90 eV. It stays above half of that from +0.73 to +1.18 eV. Unaveraged, it is under 0.002, as in a gap or a very light band, from about −1.33 to −1.07 eV.", "The remaining notes are on the crystal's structure and ground state.", "The magnetic order is undecided, since the lowest states are too close to rank with confidence.", "The ground state's Fermi level lies less than 0.1 eV below a gap of about 0.4 eV, with 2 holes between them for every 16 atoms."]}, "run_times": {"this_property": ["Our DFT code, r²SCAN+rVV10 single point with density of states (16 atoms, 8×8×8 k-mesh, 10×10×10 k-mesh for the density of states, spin-polarised): 5.1 min on 16 vCPUs (Intel Xeon)."]}}